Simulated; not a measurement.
{"formula": "AcIBrF", "space_group": "R3m", "property": "effective masses", "method": {"name": "r²SCAN+rVV10 without spin–orbit coupling or phonons, as the bare bands' conductivity masses, averaged over each edge's carriers at 300 K", "program": "The DFT code and BoltzTraP2 26.3.1", "known_error": "In our tests against HSE06 with spin–orbit coupling, r²SCAN's mean masses were 8% off for the electrons of 12 semiconductors and 13% off for the holes of nine, which were mostly too light."}, "notes": ["A carrier's mass is the harmonic mean over directions.", "The distance to the next band is the least at one k-point, among the states within 0.1 eV of the edge.", "Spin–orbit coupling on its heavy atoms can change the masses markedly.", "Spin–orbit coupling splits a degenerate valence top, and can make the holes' density-of-states mass lighter.", "Coordinates of k are in the reciprocal axes of the conventional cell.", "The remaining notes are on the crystal's structure and ground state.", "The gap of a halide in r²SCAN+rVV10 is typically 25 to 35% too narrow, by our tests.", "With spin–orbit coupling a gap in r²SCAN+rVV10 is usually too narrow, so it needn't be nearer the real one than the gap without."], "structure": {"cell": {"a": 4.393, "c": 22.377}, "sites": [["Ac", "3a", 0, 0, 0], ["I", "3a", 0, 0, 0.2309], ["Br", "3a", 0, 0, 0.4207], ["F", "3a", 0, 0, 0.667]], "relaxed_in": "r²SCAN+rVV10", "starting_structure": "a calculated one from the Alexandria database"}, "values": {"electron_mass_mₑ": 0.72, "electron_masses_by_direction_mₑ": {"in the ab plane": 0.57, "along c": 1.6}, "electron_density_of_states_mass_mₑ": 0.77, "effective_density_of_conduction_states_at_300_K_per_cm3": 1.7e+19, "conduction_bottom_at": "zone-boundary point k = (0, 0, 1.5)", "distance_to_the_next_conduction_band_eV": 1.47, "hole_mass_mₑ": 1.9, "hole_masses_by_direction_mₑ": {"in the ab plane": 1.3, "along c": 16}, "hole_density_of_states_mass_mₑ": 3.9, "effective_density_of_valence_states_at_300_K_per_cm3": 2e+20, "valence_top_at": "Γ", "distance_to_the_next_valence_band_eV": 0.0}, "ground_state": {"method": "r²SCAN+rVV10", "program": "dft", "energy_above_hull_meV_per_atom": 10, "magnetic_order": "none"}, "notes_on_the_results": {"notes": ["Two bands meet at the valence top, to within 5 meV."]}, "run_times": {"this_property": ["r²SCAN+rVV10 single point with band energies, 3 runs (4 atoms, 81 k-points): from 20 s (bands at 118 k-points) to 34 s (bands at 58 k-points) on 4 vCPUs, summing to 74 s.", "r²SCAN+rVV10 single point with band energies, 2 runs (4 atoms, 81 k-points, bands at 320 k-points): 9 to 28 s each on 16 vCPUs.", "BoltzTraP2, band interpolation and Boltzmann transport (4 atoms, 4 bands, 285 irreducible k-points): 4 s on 4 vCPUs (AMD EPYC).", "Together these used 15 vCPU-minutes."]}}